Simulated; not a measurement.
{"formula": "RbBeCl3", "space_group": "C2/m", "property": "refractive index and optical absorption", "method": {"name": "r²SCAN+rVV10 by independent particles, moved to HSE06's gap, without excitons, local fields, phonons or spin–orbit coupling", "program": "dft", "known_error": "In our tests on 54 crystals with direct gaps over 1.2 eV, it missed the refractive index measured below the gap by 3% on average, while Abbe numbers were about a quarter too high, and absorption near the edge was often only half the measured."}, "notes": ["The onsets rest on HSE06's gap, which is too narrow in such halides, and leave out excitons, which lower a real edge and so take back part of that error. In our tests on five, that gap lay from 1.5 eV under the measured edge of absorption to 0.3 above it.", "The remaining notes are on the crystal's structure and ground state.", "The gap of a halide in r²SCAN+rVV10 is typically 25 to 35% too narrow, by our tests."], "structure": {"cell": {"a": 10.806, "b": 8.805, "c": 5.244, "beta": 91.04}, "sites": [["Rb", "4i", 0.1772, 0, 0.7249], ["Be", "4g", 0, 0.3435, 0], ["Cl", "4i", 0.3981, 0, 0.2066], ["Cl", "8j", 0.1088, 0.2191, 0.2242]], "relaxed_in": "r²SCAN+rVV10", "starting_structure": "a calculated one from the Open Quantum Materials Database"}, "values": {"refractive_index_at_long_wavelengths": 1.65, "electronic_permittivity": 2.72, "refractive_index_at_589_nm": 1.66, "refractive_index_at_589_nm_by_polarisation": {"at 43° from a": 1.65, "at 44° from c": 1.67, "along b": 1.67}, "birefringence_at_long_wavelengths": 0.021, "birefringence_at_589_nm": 0.022, "abbe_number": 56, "onset_of_direct_absorption_at_1_per_μm_eV": 7.44, "onset_above_band_gap_eV": 0.18, "onset_of_direct_absorption_at_10_per_μm_eV": 8.01, "direct_absorption_at_589_nm_per_μm": 0, "efficiency_of_an_ideal_solar_cell_0.5_μm_thick_by_direct_absorption_percent": 0.0}, "ground_state": {"method": "r²SCAN+rVV10", "program": "dft", "energy_above_hull_meV_per_atom": 0, "magnetic_order": "none"}, "notes_on_the_results": {"notes": ["Every transition is moved up by 0.72 eV, which makes the least direct gap 7.34 eV, as in HSE06. The band gap in HSE06 is 7.26 eV, and without phonons nothing is absorbed between the two.", "The transition across r²SCAN+rVV10's least direct gap, at Γ, is allowed: its Kane energy 2|p|²/m is 2.36 eV, as a mean over polarisations.", "Some polarisation reaches 1 per μm at 7.35 eV, and at 7.63 eV all of them do, a spread of 0.28 eV. The first polarisation lies at 44° from a and the last at 42° from c, 87° apart.", "Up to 14 eV, the mean ε₂, smoothed by 0.1 eV, has a peak of 5.2 at 11.4 eV."]}, "run_times": {"this_property": ["HSE06 single point with band energies (10 atoms, 36 k-points, bands at 5 k-points): 12 s on 16 vCPUs (Intel Xeon).", "r²SCAN+rVV10 single point with independent-particle optics (10 atoms, 64 k-points, 86 bands, k·p interpolation between the k-points): 46 s on 4 vCPUs (Intel Xeon).", "r²SCAN+rVV10 single point with independent-particle optics (10 atoms, 64 k-points, 1 k-point for the optics, 33 empty bands): 21 s on 4 vCPUs (Intel Xeon).", "Together these used 7.7 vCPU-minutes."]}}